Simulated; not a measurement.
{"formula": "CsBiF6", "space_group": "R-3", "property": "point defect", "of": {"defect": "Sn on Bi's site"}, "method": {"name": "DD-RSH-CAM supercell at one k-point, with the atoms held where r²SCAN left them after a search in PBEsol, and corrected for its size", "program": "VASP 6.6.1, with our DFT code for the band gap and the permittivities, and pydefect 0.10.1 for the correction", "known_error": "Four deep acceptors' levels were 0.4 to 1.2 eV deeper than measured."}, "notes": ["Charges from +1 to −1 were calculated, in a supercell of 48 atoms whose images lie 9.6 Å apart. There, at one mean-value k-point, away from Γ, VASP relaxed eleven defect structures with PBEsol, and then, with r²SCAN, the best at each charge that the defect held. A relaxation stops, often at its first step in the second functional, once it is predicted to gain under 4 meV more in the first or 8 meV in the second, and that gain is counted. One that runs out of steps may have up to 50 meV left. The size correction (after Kumagai and Oba) uses a static permittivity of 5.0 to 5.3 by axis.", "Only the nearest neighbours are listed, so longer bonds may be left out.", "In our tests on seven alkali halides, DD-RSH-CAM's gap was within 0.45 eV of the measured one in five, and 0.8 and 1.3 eV too wide in the two fluorides. So this gap may be too wide, and levels may lie nearer one edge or both than is given.", "The remaining notes are on the crystal's structure and ground state.", "The gap of a halide in r²SCAN is typically 25 to 35% too narrow, by our tests."], "caution": "Some of these results are doubtful; see the notes after them.", "values": {"host_band_gap_eV": 9.07, "stable_charges": [0, -1], "further_charges_may_be_stable": true, "transition_levels": [{"charges": "0/-1", "above_valence_band_eV": 4.86, "below_conduction_band_eV": 4.2}]}, "structure": {"cell": {"a": 7.975, "c": 8.173}, "sites": [["Cs", "3a", 0, 0, 0], ["Bi", "3b", 0, 0, 0.5], ["F", "18f", 0.0503, 0.2229, 0.6456]], "relaxed_in": "r²SCAN", "starting_structure": "a measured one from the Crystallography Open Database"}, "ground_state": {"method": "r²SCAN", "program": "our DFT code", "energy_above_hull_meV_per_atom": 0, "magnetic_order": "none"}, "notes_on_the_results": {"notes": ["VASP then ran DD-RSH-CAM on three of the defect's structures and on the perfect cell, with the atoms held. Those are the states that were stable in r²SCAN or might become so, and the hybrid hasn't tested any other charge. The valence-band top is the perfect cell's highest level, moved by r²SCAN's step from its k-point to the true top, and the gap of 9.1 eV is DD-RSH-CAM's by our DFT code. These values leave out spin–orbit coupling, which widens the ground state's gap by 0.02 eV. DD-RSH-CAM's share of exact exchange falls from 100% at short range to 45% at long range, which is the inverse of the crystal's electronic permittivity, and is half way between at 0.4 Å.", "As the Fermi level rises through the gap, the defect's charge goes from 0 to −1. (0/−1) lies 4.86 eV above the valence-band top and 4.20 eV below the conduction-band bottom. No positive state was found to be stable in the gap (but no starting structure put a second hole into the first one's distortion).", "Counting from the valence-band top, the study from r²SCAN's energies, in HSE06's gap of 5.4 eV, has (0/−1) at 3.61 eV. That puts (0/−1) 1.79 eV below HSE06's conduction-band bottom. That study's energy at a charge of 0 isn't plain r²SCAN's, whose self-interaction tends to spread a carrier. The trapped hole's energy is taken from its orbital, as calculated in the same structure without that carrier.", "At a charge of −1, it has 6 F at 1.98 Å, where Bi had 6 F at 2.01 Å. At a charge of 0, with one unpaired electron and 95% of the atoms' spin on two F, it has 6 F at 1.95 to 2.06 Å, where Bi had 6 F at 2.01 Å.", "At a charge of 0, DD-RSH-CAM leaves a force of 2.8 eV/Å, net of any in the perfect cell, on an atom, so that state might gain up to some tenths of an eV by relaxing. With self-interaction taken out, the study in r²SCAN traps a hole 3.61 eV from the valence-band top, at a charge of 0. Methods can differ by half an eV or more on such a carrier, even on one structure.", "At a charge of +1 at least one starting structure didn't settle, or rearranged the whole cell, and is left out."]}, "run_times": {"this_property": ["Our DFT code, r²SCAN DFPT permittivity and Born charges with their ground state (8 atoms, 81 k-points, further k-points of its own for the field's response): 9 s on 16 vCPUs (AMD EPYC).", "Our DFT code, RPA@r²SCAN dielectric matrix at one q-point with its ground state (8 atoms, 4 k-points, 626 empty bands, 150 eV screening cutoff): 9 s on 16 vCPUs (Intel Xeon).", "Our DFT code, DD-RSH-CAM single point (8 atoms, 54 k-points): 22 s on 16 vCPUs (Intel Xeon).", "Our DFT code, DD-RSH-CAM's screened stand-in single point with band energies (8 atoms, 54 k-points, bands at 1 k-point): 28 s on 16 vCPUs (Intel Xeon).", "Our DFT code, r²SCAN single point (8 atoms, 81 k-points): 3 s on 4 vCPUs (AMD EPYC 9R45).", "Our DFT code, HSE06 single point with band energies (8 atoms, 54 k-points, bands at 1 k-point): 17 s on 16 vCPUs (Intel Xeon).", "Our DFT code, r²SCAN single point with band energies (8 atoms, 128 k-points, bands at 4 k-points): 7 s on 4 vCPUs (Intel Xeon).", "Our DFT code, r²SCAN DFPT Γ-point phonons, permittivity and Born charges with their ground state (8 atoms, 81 k-points, further k-points of its own for the field's response): 14 s on 16 vCPUs (AMD EPYC).", "pydefect, finite-size charge corrections, 19 runs: 2 to 4 s each on 4 vCPUs, summing to 48 s.", "Its runs, timed or not, include those on the perfect crystal, and the semilocal search for the defect's structures."]}}